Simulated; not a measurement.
{"formula": "Sc2NiZn", "space_group": "P4/mmm", "property": "optical response and colour of a metal", "method": {"name": "r²SCAN", "program": "dft", "known_error": "In our tests on 21 metals, its reflectance near 633 nm missed the measured one by 4 percentage points in the median, but by 19 to 28 in copper, TiN and AuAl₂, and in an earlier test by 38 in VN."}, "notes": ["The spectrum is that of independent particles, without local fields or spin–orbit coupling. The free electrons' damping isn't calculated, but taken as 0.1 eV. The transitions between bands are smeared by 0.1 eV, and their lifetimes, which would smooth peaks and dips, are left out.", "A reflectance is a flat surface's at normal incidence, and the colour is that of its mirror reflection in daylight. They and ε are means over polarisations. The film is free-standing and has that mean ε, and the sunlight is AM1.5G. The sphere is far smaller than the wavelength, and a value for a range is a mean over photon energy.", "The lowest plasmon is taken as the first energy at which ε₁ rises through zero with an ε₂ under 2, or under 5 if that zero is sharp. The strongest peak of energy loss can lie far higher. Over 8 eV ε₁ often grazes zero, so the plasmon can be many eV wide, and another zero could have counted. Its energy hasn't been tested against measurement."], "caution": "The crystal's structure or ground state is in some doubt; see the notes after the results.", "values": {"unscreened_plasma_energy_of_free_electrons_eV": 4.94, "least_unscreened_plasma_energy_over_polarisations_eV": 4.77, "polarisation_of_plasmon_and_onset": "none, as they are those of the mean ε", "lowest_plasmon_eV": 13.61, "interband_onset_eV": null, "reflectance_percent": {"450 nm": 43, "550 nm": 41, "633 nm": 43, "650 nm": 42}, "permittivity_at_633_nm": {"ε1": 1.3, "ε2": 12}, "interband_ε2": {"0.5 eV": 61, "0.75 eV": 20, "1 eV": 18, "1.25 eV": 13, "1.5 eV": 8.4, "2 eV": 11, "3 eV": 11, "5 eV": 7.2}, "colour_CIELAB": {"L*": 71, "a*": 1, "b*": -1, "C*": 2}, "sunlight_absorbed_by_an_opaque_piece_percent": 44, "daylight_through_a_10_nm_film_percent": 37, "width_of_hyperbolic_range_eV": 0.0, "absorption_of_a_small_sphere_in_water_um2_per_um3": {"400 to 700 nm": 19, "700 to 1350 nm": 10}, "mean_interband_ε2_from_800_to_2500_nm": 20}, "structure": {"cell": {"a": 4.562, "c": 3.259}, "sites": [["Sc", "2e", 0, 0.5, 0.5], ["Ni", "1a", 0, 0, 0], ["Zn", "1c", 0.5, 0.5, 0]], "relaxed_in": "r²SCAN", "starting_structure": "a calculated one from the Alexandria database"}, "ground_state": {"method": "r²SCAN", "program": "dft", "energy_above_hull_meV_per_atom": 30, "magnetic_order": "none"}, "notes_on_the_results": {"notes": ["The free electrons' plasma energy is 4.94 eV (4.8 across c and 5.3 along c). The mean ε₁ first rises through zero at 1.71 eV, but with an ε₂ of 9.7 that is too damped to count as a plasmon. The lowest zero that is sharp, or has little loss, is the plasmon at 13.61 eV.", "Up to 8 eV, the mean ε₂ of the transitions between bands has a local peak of 12 at 2.5 eV. It is already over 1 at 0.3 eV, the lowest energy that is looked at, so no onset is given. A clear window, in which it stays under 1 just above the plasmon, is looked for only where the plasmon lies under 5 eV.", "At 633 nm, depending on the polarisation, it reflects 45% across c and 38% along c, a contrast of 6 points by the unrounded values.", "Between 0.5 and 5 eV, a small sphere of it in water absorbs with its most prominent peak at 4.84 eV, where its cross-section for each volume is 68 μm² per μm³ and ε is −0.76 + 5.5i for the polarisation that absorbs most. The sphere's plasmon needs ε₁ near −3.5 and a small ε₂.", "From 3.39 eV to 4.03 eV, ε₁ is negative for one polarisation and positive for another, and that is the widest of several such stretches. But to count as hyperbolic it has to be larger in size than ε₂ in both, and no such range is 0.05 eV wide. Within that stretch it comes nearest at 3.50 eV, where ε is 1.0 + 12i across c and −1.0 + 12i along c.", "The remaining notes are on the crystal's structure and ground state.", "The crystal lies 30 meV per atom above another structure of this formula, one from Alexandria in space group P4/mmm too but with its atoms arranged differently."]}, "run_times": {"this_property": ["r²SCAN single point with independent-particle optics (4 atoms, 882 k-points, 441-point k-mesh for the optics, 63 bands, k·p interpolation between the k-points): 48 s on 4 vCPUs (Intel Xeon)."]}}